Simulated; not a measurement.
{"reaction": "[Ru(OH)₅(H₂O)]⁻ + H⁺ + e⁻ ⇌ [Ru(OH)₄(H₂O)₂]⁻", "what": "Reduction of Ru(IV) with only water's ligands, at a net charge of −1, to Ru(III), with a proton for each electron", "about": "An equilibrium in water at 25 °C and infinite dilution, of the sort that decides what wet etches, cleans and polishes dissolve and keep in solution. A complex here has one central atom, and is given in its lowest form found, with whatever number of bound waters that has. Ions and ligands are crossed to fill series, so many of these species would really precipitate, polymerise or react further, or form too slowly to be seen, and none of that is considered.", "series": ["Reduction of M(IV) with only water's ligands, at a net charge of −1, to M(III), with a proton for each electron", "Reduction of Ru(IV) with only water's ligands, at a net charge of q, to Ru(III), with a proton for each electron"], "method": {"solvent": "There are two models of the water, both inside a continuum. The fuller one gives each solute 12 explicit outer waters, beyond any that are bound to its centre. The other has no outer waters. The continuum has no hydrogen bonds, and hydrates small or highly charged ions too weakly, so without outer waters a reaction that neutralises charge is often too favourable by many powers of ten.", "structures": "The learned potential OrbMol-v2, with a cheap continuum and corrections from DFT, searched the number of bound waters, the donors, the protons' places, the shape and the conformation. The lowest forms were then relaxed in B3LYP-D4 by PySCF, in C-PCM water with SMD's radii, with def2-SVP on H to F, def2-TZVP on heavier atoms (less the main groups' f functions), and diffuse functions on N, chalcogens and halogens. They were ranked by their free energy in ωB97M-V, the main method, less 8 kJ/mol for each bound water, which is our estimate of its gain from outer waters. The lowest was given outer waters, as were any close second and any likely form with one or two more bound waters, which may last only among outer ones. The lowest of those was then taken, by that method and the potential's vibrations, or by DFT's own where those were in doubt. It's used in every method. The model with no outer waters uses the form from which that cluster was begun, which needn't be its own lowest. Except under its clusters, a species is described below as it is with no outer waters.", "outer_waters": "The learned potential searched about 250 arrangements of the outer waters on that form, and B3LYP-D4 relaxed the whole of the likeliest cluster in which the solute keeps its protons and ligands. Its vibrations are from one-sided differences of DFT's forces, less the potential's estimate of their anharmonic error. A solute X has the chemical potential of X(H₂O)₁₂, less that of (H₂O)₁₂ at a twelfth of the liquid's concentration. One minimum so stands for the liquid's many arrangements. Bound waters may come off as it relaxes, which leaves more than 12 outer ones, and those further ones are subtracted at water's own chemical potential. The solute's conformation isn't searched again among the waters, so it may keep an inner hydrogen bond that they would really open. A free ligand, or an ion with only water's ligands, usually has the mean of two or three independent searches. Any CCSD(T) value with outer waters is ωB97M-V's, plus what CCSD(T) changes in the reaction without them, in which each proton is for this counted as H₃O⁺ less H₂O. There is none if a species has another form among the waters.", "free_energies": "All methods share the terms for nuclear motion: a rigid rotor with B3LYP-D4's unscaled harmonic vibrations, from differences of its forces, with Grimme's free-rotor entropy for modes under about 100 cm⁻¹. Small imaginary wavenumbers, which waters' nearly free turns often give, count as real. The terms include the spin's multiplicity and the symmetry number, which for a complex and its clusters is that of its donors on the nearest ideal polyhedron, halved if it's chiral and its ligand isn't. A linear complex has the whole molecule's, if that is larger. Other forms, conformers and orbital degeneracy aren't counted. Solutes are at 1 mol/L, and water is the pure liquid.", "stand_ins": "So it searched again, with a closed-shell element standing in for the centre, for the forms and outer waters of [Ru(OH)₅(H₂O)]⁻, and for the forms and outer waters of [Ru(OH)₄(H₂O)₂]⁻. DFT relaxed both results with the real element, and the second was taken if it was clearly lower or a new form.", "energies": "Final energies are single points by PySCF, in the def2-TZVPD basis with density fitting, in SMD's continuum of water at 25 °C, with SMD18's radii for Br and I and at least 2 Å for each metal. Elements past Kr have def2's scalar-relativistic core potentials, and there is no other relativity, no spin–orbit coupling and no counterpoise correction. The second continuum is C-PCM, with 1.2 times the van der Waals radii (1.32 Å for H, and at least 2.4 Å for metals) and no surface tensions. The values in a vacuum are on the same structures. There most ions with two or more negative charges don't bind their last electrons, which only the basis holds in. Open shells are unrestricted. Several fillings of the centre's open shell were tried where its levels lie close. ", "water": "With outer waters, a water molecule's chemical potential is the step from (H₂O)₁₂ to (H₂O)₁₃, by the means of about 16 searches of each. Without them, it's that of one molecule in the continuum, at 55.34 mol/L.", "electrons": "The electron is at the standard hydrogen electrode, with H₂ gas at 1 bar calculated in the same method.", "properties": "Charges, spins and Wiberg's bond orders are of ωB97M-V's orbitals in SMD, in intrinsic atomic orbitals that are built on the free atoms' Hartree–Fock orbitals. The frontier levels are that calculation's too, where the lowest empty one is often a diffuse state, and the dipole is about the centre of mass.", "tests": "Of 464 species that were searched again with twice the starts, 13 came out over 14 kJ/mol lower with outer waters, which is 2.5 powers of ten in a constant, and 13 as much higher. The largest fall was 25 kJ/mol. Of 925 searches of outer waters on ions that had several, 1 ended over 25 kJ/mol above their middle one, or the lower of two. Such a stray is left out, but wouldn't be noticed in a complex with a ligand, which nearly always has only one. In 189 reactions with no outer waters, ωB97M-V/def2-QZVPPD was 2.9 kJ/mol from the main method on average (4.2% of their free energies' mean size). In 189 reactions with no outer waters, ωB97M-V by Psi4 was 0.9 kJ/mol from the main method on average (1.3% of their free energies' mean size).", "runs": "The runs below include those on rival forms, whose warnings needn't apply to the forms that are used."}, "results": [{"model": "with 12 outer waters", "equation": "[Ru(OH)₅(H₂O)]⁻ + H⁺ + e⁻ ⇌ [Ru(OH)₄(H₂O)₂]⁻", "known_error": "Against 76 potentials that were measured, or follow from measured constants, ωB97M-V's values with 12 outer waters were 0.20 V off on average (34% of their mean size), with a mean error of +0.12. The other methods' average misses were: PBE0-D3(BJ) 0.19, r²SCAN-D4 0.31, CCSD(T) 0.08 (on 12). Between like-charged cases that differ only in the ion or the ligand, the 104 changes were off by 35% of their measured mean size, and 96% of the 83 of 0.2 V or more had the right sign. Within one oxidation state, the 46 changes were off by 14% of their measured mean size, and 100% of the 35 of 0.2 V or more had the right sign. The check of ωB97M-V, whose marks were 0.3 V, 50% and 85%, was passed. For the 6 with this case's charges, the mean error was +0.17, with a standard deviation of 0.39. For the 47 with only water's ligands, the mean error was +0.14, with a standard deviation of 0.27. Too few have this ion to give an error for those.", "scatter": "Independent searches of one solute's outer waters scatter by about 6 kJ/mol, which here is a standard deviation of about 0.05 in the value.", "standard potential against the hydrogen electrode, in V": {"ωB97M-V": 0.81, "PBE0-D3(BJ)": 0.53, "r²SCAN-D4": 0.1}, "agreement": "The 3 methods agree in sign, and span 0.71, or 88% of ωB97M-V's value. They share the structures and the model of the water, whose errors aren't in that spread."}, {"model": "with no outer waters", "equation": "[Ru(OH)₅(H₂O)]⁻ + H⁺ + e⁻ ⇌ [Ru(OH)₄(H₂O)₂]⁻", "known_error": "Against 76 potentials that were measured, or follow from measured constants, ωB97M-V's values with no outer waters were 0.47 V off on average (83% of their mean size), with a mean error of +0.43. The other methods' average misses were: PBE0-D3(BJ) 0.36, r²SCAN-D4 0.27, LC-ωPBE-D3(BJ) 0.44, CCSD(T) 0.29 (on 12). Between like-charged cases that differ only in the ion or the ligand, the 104 changes were off by 29% of their measured mean size, and 99% of the 83 of 0.2 V or more had the right sign. Within one oxidation state, the 46 changes were off by 18% of their measured mean size, and 100% of the 35 of 0.2 V or more had the right sign. The check of ωB97M-V, whose marks were 0.3 V, 50% and 85%, was missed. For the 6 with this case's charges, the mean error was +0.29, with a standard deviation of 0.45. For the 47 with only water's ligands, the mean error was +0.43, with a standard deviation of 0.37. Too few have this ion to give an error for those.", "standard potential against the hydrogen electrode, in V": {"ωB97M-V": 0.52, "PBE0-D3(BJ)": 0.23, "r²SCAN-D4": -0.22, "LC-ωPBE-D3(BJ)": 0.43}, "agreement": "The 4 methods differ in sign, and span 0.74, or 142% of ωB97M-V's value. They share the structures and the model of the water, whose errors aren't in that spread.", "in_another_continuum": {"ωB97M-V in C-PCM": 0.38}}], "change_per_unit_of_pH_V": -0.059, "free_energy's_parts_kJ_per_mol, with H₂ as the reductant": {"ωB97M-V energy in a vacuum": -49.0, "ωB97M-V SMD solvation": -22.7, "B3LYP-D4 nuclear motion, with spin and symmetry": 21.8, "total with no outer waters": -49.9, "ωB97M-V change to the model with outer waters": -28.6, "total with 12 outer waters": -78.5}, "species": [{"species": "[Ru(OH)₅(H₂O)]⁻", "spin": "triplet", "spins_tried": ["triplet", "singlet"], "ωB97M-V_⟨S²⟩": 2.009, "coordination_number": 6, "shape": "octahedral", "opposite_each_other": ["H₂O and OH", "OH and OH", "OH and OH"], "bonds_to_the_centre": [{"donor": "OH", "B3LYP-D4_lengths_Å": [1.947, 1.973, 1.975, 1.991, 1.995], "ωB97M-V_bond_orders": [0.67, 0.58, 0.58, 0.55, 0.55]}, {"donor": "H₂O", "B3LYP-D4_lengths_Å": [2.201], "ωB97M-V_bond_orders": [0.22]}], "ωB97M-V_charges_e": {"Ru": 1.66, "OH, on average": -0.56, "H₂O": 0.15}, "ωB97M-V_spin_on_the_centre": 1.64, "most_positive_proton": {"on": "O", "ωB97M-V_charge_e": 0.434, "B3LYP-D4_bond_length_Å": 0.973}, "ωB97M-V_levels_eV": {"highest filled": -8.943, "lowest empty": -0.249}, "ωB97M-V_dipole_D": 10.72, "ωB97M-V_SMD_solvation_energy_kJ_per_mol": -383.1, "B3LYP-D4_zero_point_energy_kJ_per_mol": 239.0, "symmetry_number": 4, "searched": {"relaxations by the learned potential": 1181, "constitutions ranked by DFT": 44, "forms that DFT began to relax": 37}, "other_forms": [{"form": "[Ru(OH)₅]⁻", "spin": "singlet", "shape": "trigonal bipyramidal", "donors": {"OH": 5}, "free_energy_above_it_with_no_outer_waters_kJ_per_mol": {"ωB97M-V": 14.1, "PBE0-D3(BJ)": 17.1, "r²SCAN-D4": 32.0, "LC-ωPBE-D3(BJ)": 21.9}}], "B3LYP-D4_harmonic_wavenumbers_cm⁻¹": "61 151 169 189 195 197 222 232 237 249 257 280 312 337 367 418 488 490 500 540 558 584 670 793 816 854 905 949 1569 3727 3747 3771 3774 3774 3776 3804", "B3LYP-D4_atoms_Å": "Ru 0.000 0.000 0.000; O 1.046 0.954 1.337; O -1.186 -1.079 -1.508; O -1.529 1.246 0.062; O 0.883 1.102 -1.404; O -0.810 -1.038 1.498; O 1.346 -1.414 -0.297; H 1.614 1.591 0.874; H -2.133 -1.092 -1.289; H -0.919 -2.013 -1.557; H -1.388 1.962 -0.578; H 0.562 0.845 -2.282; H -1.444 -1.685 1.152; H 1.240 -2.103 0.378", "its_clusters_with_outer_waters": [{"hydrogen_bonds_given_to_the_outer_waters": 7, "hydrogen_bonds_taken_from_them": 9, "ωB97M-V_charge_on_them_e": -0.43, "B3LYP-D4_bonds_to_the_centre_Å": {"OH": [1.947, 1.981, 1.989, 1.992, 2.008], "H₂O": [2.153]}, "ωB97M-V_chemical_potential_less_that_with_no_outer_waters_kJ_per_mol": -40.1}, {"hydrogen_bonds_given_to_the_outer_waters": 5, "hydrogen_bonds_taken_from_them": 8, "ωB97M-V_charge_on_them_e": -0.42, "B3LYP-D4_bonds_to_the_centre_Å": {"OH": [1.959, 1.961, 1.992, 1.994, 2.002], "H₂O": [2.157]}, "ωB97M-V_chemical_potential_less_that_with_no_outer_waters_kJ_per_mol": -36.3}, {"hydrogen_bonds_given_to_the_outer_waters": 6, "hydrogen_bonds_taken_from_them": 9, "ωB97M-V_charge_on_them_e": -0.43, "B3LYP-D4_bonds_to_the_centre_Å": {"OH": [1.953, 1.983, 1.985, 1.993, 1.998], "H₂O": [2.153]}, "ωB97M-V_chemical_potential_less_that_with_no_outer_waters_kJ_per_mol": -40.1}], "the_first_cluster's_B3LYP-D4_atoms_Å": "Ru 0.000 0.000 0.000; O 1.330 0.775 1.193; O -1.510 -0.866 -1.267; O -1.362 1.350 0.497; O 0.617 1.137 -1.515; O -0.610 -1.181 1.505; O 1.248 -1.415 -0.632; H 1.697 1.617 0.856; H -2.414 -0.612 -0.942; H -1.492 -1.859 -1.326; H -1.118 2.234 0.160; H 0.307 0.786 -2.378; H -0.250 -0.860 2.350; H 1.120 -2.236 -0.126; O -0.042 -3.668 0.857; H -0.303 -2.780 1.240; H -0.100 -4.310 1.579; O -3.198 -1.288 2.167; H -2.238 -1.338 1.899; H -3.451 -2.185 2.431; O 3.263 1.611 -1.725; H 2.285 1.432 -1.713; H 3.636 0.787 -1.337; O -2.249 1.342 3.057; H -2.718 0.487 3.062; H -1.926 1.409 2.121; O 0.415 0.621 3.741; H -0.515 0.918 3.631; H 0.819 0.777 2.850; O -0.019 3.582 -0.783; H -0.328 4.166 -1.491; H 0.221 2.714 -1.223; O 2.548 3.321 0.361; H 1.691 3.615 -0.014; H 2.951 2.797 -0.370; O -1.351 -3.544 -1.496; H -2.196 -4.018 -1.510; H -0.931 -3.752 -0.622; O 0.753 -2.368 -3.102; H 1.011 -1.984 -2.221; H -0.016 -2.918 -2.863; O 3.884 -0.885 -0.604; H 2.910 -1.092 -0.576; H 4.147 -0.800 0.324; O -3.732 0.184 -0.127; H -3.006 0.813 0.111; H -3.766 -0.402 0.662; O -0.040 0.071 -4.077; H -1.003 0.065 -4.184; H 0.188 -0.852 -3.798"}, {"species": "[Ru(OH)₄(H₂O)₂]⁻", "spin": "doublet", "spins_tried": ["doublet", "quartet"], "ωB97M-V_⟨S²⟩": 0.753, "coordination_number": 6, "shape": "octahedral", "opposite_each_other": ["H₂O and OH", "H₂O and OH", "OH and OH"], "bonds_to_the_centre": [{"donor": "OH", "B3LYP-D4_lengths_Å": [1.974, 2.026, 2.028, 2.051], "ωB97M-V_bond_orders": [0.62, 0.5, 0.49, 0.47]}, {"donor": "H₂O", "B3LYP-D4_lengths_Å": [2.2, 2.202], "ωB97M-V_bond_orders": [0.22, 0.22]}], "ωB97M-V_charges_e": {"Ru": 1.29, "OH, on average": -0.64, "H₂O, on average": 0.13}, "ωB97M-V_spin_on_the_centre": 0.87, "most_positive_proton": {"on": "O", "ωB97M-V_charge_e": 0.429, "B3LYP-D4_bond_length_Å": 0.972}, "ωB97M-V_levels_eV": {"highest filled": -7.73, "lowest empty": 0.732}, "ωB97M-V_dipole_D": 8.54, "ωB97M-V_SMD_solvation_energy_kJ_per_mol": -405.8, "B3LYP-D4_zero_point_energy_kJ_per_mol": 265.1, "symmetry_number": 2, "searched": {"relaxations by the learned potential": 1296, "constitutions ranked by DFT": 42, "forms that DFT began to relax": 42}, "other_forms": [{"form": "[Ru(OH)₄]⁻", "spin": "quartet", "shape": "square planar", "donors": {"OH": 4}, "free_energy_above_it_with_no_outer_waters_kJ_per_mol": {"ωB97M-V": -3.0, "PBE0-D3(BJ)": -31.8, "r²SCAN-D4": -45.1, "LC-ωPBE-D3(BJ)": -20.5}}], "B3LYP-D4_harmonic_wavenumbers_cm⁻¹": "35i 96 128 139 158 167 179 181 195 205 218 225 244 305 327 334 350 442 472 485 505 537 546 612 639 778 811 828 862 1590 1594 3722 3733 3747 3772 3777 3781 3798 3804", "B3LYP-D4_atoms_Å": "Ru 0.000 0.000 0.000; O -1.251 -0.578 1.519; O 1.624 -1.092 1.011; O -0.397 -1.745 -0.955; O -1.437 0.976 -0.936; O 1.364 0.648 -1.600; O 0.591 1.619 1.064; H -1.701 -1.387 1.235; H 2.297 -0.481 1.353; H 1.266 -1.535 1.800; H 0.018 -1.757 -1.830; H -2.270 0.820 -0.463; H 1.929 1.384 -1.308; H 0.872 1.004 -2.359; H 0.180 1.607 1.941", "forms_compared_with_outer_waters": {"about": "Each is from its own search, and as DFT left it. Their free energies are by ωB97M-V and the learned potential's vibrations, and are unsure by about 10 kJ/mol. ", "forms": [{"form": "[Ru(OH)₄(H₂O)₂]⁻", "spin": "doublet", "shape": "octahedral", "donors": {"OH": 4, "H₂O": 2}, "free_energy_kJ_per_mol": 0}, {"form": "[Ru(OH)₄]⁻", "spin": "quartet", "shape": "square planar", "donors": {"OH": 4}, "free_energy_kJ_per_mol": 79}]}, "its_clusters_with_outer_waters": [{"hydrogen_bonds_given_to_the_outer_waters": 6, "hydrogen_bonds_taken_from_them": 8, "ωB97M-V_charge_on_them_e": -0.48, "B3LYP-D4_bonds_to_the_centre_Å": {"OH": [1.992, 2.029, 2.041, 2.088], "H₂O": [2.151, 2.154]}, "ωB97M-V_chemical_potential_less_that_with_no_outer_waters_kJ_per_mol": -70.6}, {"hydrogen_bonds_given_to_the_outer_waters": 6, "hydrogen_bonds_taken_from_them": 8, "ωB97M-V_charge_on_them_e": -0.48, "B3LYP-D4_bonds_to_the_centre_Å": {"OH": [1.992, 2.027, 2.041, 2.083], "H₂O": [2.143, 2.154]}, "ωB97M-V_chemical_potential_less_that_with_no_outer_waters_kJ_per_mol": -64.3}], "the_first_cluster's_B3LYP-D4_atoms_Å": "Ru 0.000 0.000 0.000; O -1.526 -0.087 1.422; O 1.269 -1.258 1.203; O -0.744 -1.692 -0.838; O -1.138 1.144 -1.168; O 1.631 0.107 -1.398; O 0.838 1.614 0.927; H -2.338 -0.393 0.992; H 2.036 -0.726 1.537; H 0.766 -1.558 2.001; H -0.233 -1.950 -1.619; H -2.057 1.179 -0.834; H 1.859 1.057 -1.542; H 1.400 -0.287 -2.281; H 0.209 2.031 1.541; O -3.949 -3.561 0.711; H -4.287 -3.198 1.543; H -2.968 -3.646 0.848; O -1.232 -3.674 0.900; H -1.018 -3.253 1.756; H -1.011 -2.965 0.230; O 3.065 0.643 1.903; H 3.144 0.795 2.856; H 2.246 1.151 1.613; O -3.393 -1.560 -1.196; H -3.710 -2.226 -0.547; H -2.397 -1.600 -1.115; O -1.476 0.312 -3.652; H -1.461 1.105 -4.207; H -1.355 0.646 -2.711; O -0.584 3.607 -1.851; H -0.794 2.645 -1.632; H -0.967 3.767 -2.726; O -1.657 2.377 2.243; H -1.991 2.416 3.150; H -1.703 1.404 1.963; O -3.953 1.007 -0.541; H -3.836 0.052 -0.790; H -4.434 1.403 -1.282; O 2.017 2.816 -1.123; H 1.255 3.236 -1.573; H 1.607 2.499 -0.269; O -0.627 -1.899 3.007; H -1.083 -1.151 2.484; H -0.673 -1.666 3.946; O -2.155 4.403 0.386; H -1.616 4.178 -0.401; H -1.994 3.671 1.023; O 0.820 -1.101 -3.658; H -0.024 -0.592 -3.789; H 1.338 -0.962 -4.465"}], "run_times": ["a search by a learned potential (OrbMol-v2, with a cheap continuum), with single points by B3LYP-D4 in C-PCM water in PySCF, 5 runs (3 to 15 atoms): 18 to 213 s each on 8 vCPUs (AMD EPYC, Intel Xeon).", "relaxation of the likeliest forms by B3LYP-D4 in C-PCM water, in PySCF, 11 runs (11 to 15 atoms): 123 to 968 s each on 8 vCPUs (AMD EPYC, Intel Xeon).", "a search by a learned potential (OrbMol-v2, with a cheap continuum), with single points and forces by B3LYP-D4 in C-PCM water in PySCF, 7 runs (9 to 17 atoms): 92 to 198 s each on 8 vCPUs (AMD EPYC, Intel Xeon).", "a search by a learned potential (OrbMol-v2, with a cheap continuum and a closed-shell stand-in for the centre), with single points and forces by B3LYP-D4 in C-PCM water in PySCF, 8 runs (9 to 15 atoms): 75 to 212 s each on 8 vCPUs (AMD EPYC).", "relaxation of the likeliest forms by B3LYP-D4 in C-PCM water, in PySCF, 6 runs (3 to 11 atoms): 17 to 930 s each on 4 vCPUs (AMD EPYC, Intel Xeon).", "vibrations by B3LYP-D4 in C-PCM water, in PySCF, 4 runs (2 to 11 atoms): 5 to 213 s each on 4 vCPUs (AMD EPYC, Intel Xeon).", "def2-TZVPD single points in PySCF, in four functionals in SMD water, and in ωB97M-V also in C-PCM and a vacuum, 21 runs (2 to 15 atoms): 5 to 541 s each on 4 vCPUs (AMD EPYC, Intel Xeon).", "vibrations by B3LYP-D4 in C-PCM water, in PySCF, 2 runs (14 to 15 atoms): 196 to 282 s each on 16 vCPUs (AMD EPYC, Intel Xeon).", "a search of outer waters by a learned potential (OrbMol-v2, with a cheap continuum), 7 runs (45 to 51 atoms): 565 to 1,205 s each on 32 vCPUs (AMD EPYC, Intel Xeon).", "relaxation with outer waters by B3LYP-D4 in C-PCM water, in PySCF, 14 runs (45 to 51 atoms): 861 to 1,748 s each on 16 vCPUs (AMD EPYC, Intel Xeon).", "a search of outer waters by a learned potential (OrbMol-v2, with a cheap continuum), with a closed-shell stand-in for the centre, 7 runs (45 to 51 atoms): 726 to 1,804 s each on 32 vCPUs (AMD EPYC, Intel Xeon).", "vibrations with outer waters by B3LYP-D4 in C-PCM water, in PySCF, 15 runs (50 to 51 atoms): 1,264 to 1,993 s each on 32 vCPUs (AMD EPYC, Intel Xeon).", "def2-TZVPD single points in PySCF, in three functionals in SMD water, 7 runs (45 to 51 atoms): 781 to 2,326 s each on 16 vCPUs (AMD EPYC, Intel Xeon).", "relaxation by B3LYP-D4 in C-PCM water, in PySCF (2 atoms): 17 s on 4 vCPUs (AMD EPYC)."]}